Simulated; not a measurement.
{"formula": "La2MgTiO6", "space_group": "P2_1/c", "property": "dielectric response", "method": {"name": "r²SCAN perturbation theory, at 0 K", "program": "dft", "known_error": "In our tests against measurements, in r²SCAN, electronic permittivities under 5, in transition metals' compounds, were typically 10% off (4 crystals), and static ones from 20 to 40 were 16% off (20, mostly measured at room temperature)."}, "notes": ["The indices and the reflectance, at normal incidence, hold well below the gap and above the vibrations, and the polarisability is by Clausius and Mossotti's relation. A single permittivity is a mean over directions, and the single index and the reflectance follow from the mean electronic permittivity. The principal indices are listed lowest first, and the birefringence is their spread.", "Tensors have x along a and y in the plane of a and b, and a Born tensor is that of the atom at its site's listed position, with a row for each direction of the field. An element's sites are numbered in the structure's order.", "The listed frequencies are harmonic, at Γ and transverse, with each degenerate set given once. Stability away from Γ wasn't calculated.", "The remaining notes are on the crystal's structure and ground state.", "In a wide-gap oxide of Ti, V, Nb, Ta, Mo or W, the gap in r²SCAN is typically 0 to 15% below the measured edge of absorption, by our tests."], "values": {"static_permittivity": 32.0, "electronic_permittivity": 4.81, "ionic_permittivity": 27.2, "refractive_index": 2.19, "principal_refractive_indices": [2.18, 2.186, 2.213], "birefringence": 0.033, "reflectance_below_the_gap": 0.14, "electronic_polarisability_Å3_per_formula_unit": 16.3, "static_permittivity_tensor": [[30.9, 0, -1.0], [0, 33.4, 0], [-1.0, 0, 31.7]], "electronic_permittivity_tensor": [[4.89, 0, -0.03], [0, 4.78, 0], [-0.03, 0, 4.76]], "born_charges_e": [{"site": "La", "mean": 4.27, "tensor": [[4.48, -0.28, -0.22], [-0.14, 4.21, 0.01], [0.17, 0.2, 4.12]]}, {"site": "Mg", "mean": 2.43, "tensor": [[2.42, -0.1, 0.13], [0.03, 2.43, 0.06], [-0.07, 0.04, 2.43]]}, {"site": "Ti", "mean": 5.09, "tensor": [[5.17, 0.12, 0.33], [-0.4, 4.98, -0.21], [-0.54, 0.05, 5.12]]}, {"site": "O1", "mean": -2.69, "tensor": [[-2.69, -0.22, -0.48], [-0.17, -2.25, 0.15], [-0.46, 0.16, -3.12]]}, {"site": "O2", "mean": -2.66, "tensor": [[-3.08, 0.33, 0.23], [0.32, -2.53, -0.19], [0.31, -0.06, -2.38]]}, {"site": "O3", "mean": -2.68, "tensor": [[-2.51, -0.34, 0.24], [-0.36, -3.14, 0.41], [0.29, 0.39, -2.4]]}], "infrared_active_frequencies_cm-1": [87, 98, 104, 157, 159, 169, 191, 196, 225, 254, 264, 269, 294, 302, 322, 334, 337, 341, 346, 350, 386, 392, 394, 394, 448, 456, 486, 517, 529, 538, 538, 557, 586], "permittivity_that_each_adds": [0.03, 0.31, 0.05, 6.55, 5.7, 5.4, 0.02, 0.08, 0.12, 0.41, 0.65, 0.0, 0.69, 0.37, 0.99, 0.05, 1.37, 0.03, 2.05, 1.41, 0.15, 0.07, 0.01, 0.08, 0.03, 0.0, 0.01, 0.0, 0.21, 0.21, 0.01, 0.15, 0.0], "other_optical_frequencies_cm-1": [86, 106, 124, 136, 138, 140, 166, 176, 182, 264, 296, 316, 348, 376, 427, 436, 443, 477, 480, 489, 511, 620, 695, 711], "highest_polar_longitudinal_frequency_cm-1": 682}, "measured": ["The measured static permittivity is 28.4, by microwave dielectric resonance, on a polycrystal of 97.2% density (Babu et al., Journal of Applied Physics, 2007).", "A static permittivity can change greatly with temperature where a phonon is soft.", "Measured: highest zone-centre phonon 722.2 cm⁻¹ (powder, Raman).", "Measured: static permittivity 29 (ceramic, microwave frequency).", "Measured: static permittivity 27.6 (complex perovskite, at microwave frequency)."], "structure": {"cell": {"a": 5.558, "b": 5.588, "c": 9.624, "beta": 125.19}, "sites": [["La", "4e", 0.2562, 0.0323, 0.7495], ["Mg", "2a", 0, 0, 0], ["Ti", "2d", 0.5, 0, 0.5], ["O", "4e", 0.1795, 0.0172, 0.257], ["O", "4e", 0.2632, 0.7084, 0.0403], ["O", "4e", 0.3342, 0.221, 0.042]], "relaxed_in": "r²SCAN", "starting_structure": "a measured one from the Crystallography Open Database"}, "ground_state": {"method": "r²SCAN", "program": "dft", "energy_above_hull_meV_per_atom": 0, "magnetic_order": "none"}, "notes_on_the_results": {"notes": ["Of the 27.2 that the ions add to the mean permittivity, 6.55 comes from the vibration at 157 cm⁻¹ (kinetic energy 50% O, 35% La and 11% Ti), 5.70 from that at 159 cm⁻¹ (56% O and 31% La) and 5.40 from that at 169 cm⁻¹ (51% O, 32% La and 12% Ti). The lowest vibration that adds 0.1 or more is at 98 cm⁻¹ (89% La), and adds 0.31. The polar vibrations' mean frequency, weighted by what each adds and taken over inverse squares, is 184 cm⁻¹.", "The lowest optical vibration's kinetic energy is 87% La and 13% O, and the highest one's 100% O.", "The structure's symmetry forbids piezoelectricity."]}, "run_times": {"this_property": ["r²SCAN DFPT Γ-point phonons, permittivity and Born charges with their ground state (20 atoms, 36 k-points, 144-point k-mesh for the field's response in a reduced basis): 13 min on 16 vCPUs (Intel Xeon)."]}}